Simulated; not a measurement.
{"formula": "MgSn", "space_group": "C2/m", "property": "Mössbauer parameters", "of": {"nucleus": "119Sn"}, "method": {"name": "r²SCAN", "program": "dft", "known_error": "In our tests its isomer shifts missed 27 measured ones by 0.12 mm/s on average, and its splittings were typically a quarter off, and too large for tin(II)."}, "notes": ["The parameters are for atoms at rest. Velocities are for the γ ray of 23.87 keV. The splitting has the sign of eQVzz, for the excited level's tabulated quadrupole moment Q of −132 mb (Stone, IAEA, INDC(NDS)-0833, 2021).", "The isomer shift is against CaSnO₃ or SnO₂, from the density at the nucleus by a straight line that is fitted to the measured shifts of 27 sites. How well it ranks similar crystals hasn't been tested.", "Spin–orbit coupling is left out, which can move the gradients at and beside Sn. In our tests it moved some heavy elements' by next to nothing, and Bi's in Bi₂Se₃ by over half.", "The remaining notes are on the crystal's structure and ground state.", "r²SCAN puts grey tin, the reference for Sn, about 0.1 eV per atom too far below white tin, the metal (against the real difference in Mehl et al., arXiv:2010.07168). So a metal's formation energy can be about 0.1 eV too high for each Sn atom, as our fit to measured intermetallics also finds, with a wide scatter. That changes its energy above the hull only where elemental Sn is a competing phase."], "caution": "The crystal's structure or ground state is in some doubt; see the notes after the results.", "structure": {"cell": {"a": 11.508, "b": 3.405, "c": 5.093, "beta": 106.93}, "sites": [["Mg", "4i", 0.1294, 0, 0.2664], ["Sn", "4i", 0.388, 0, 0.2466]], "relaxed_in": "r²SCAN", "starting_structure": "a calculated one from the Alexandria database"}, "values": {"sites": {"Sn": {"isomer_shift_mm_per_s": 2.36, "quadrupole_splitting_mm_per_s": 1.16, "Vzz_1e21_V_per_m2": -13.5, "asymmetry": 0.5, "Vzz_axis": "at 43° to its shortest bond (to Mg)"}}}, "ground_state": {"method": "r²SCAN", "program": "dft", "energy_above_hull_meV_per_atom": 120, "magnetic_order": "none"}, "notes_on_the_results": {"notes": ["By Löwdin's projections, Sn's valence shell holds 1.74 s and 3.38 p electrons, of which the p orbital along the axis of Vzz holds 1.38 electrons, and the two across it 1.00 each on average. These counts move charge from anions to cations, so they compare only between sites with like neighbours, and to about 0.03 electron. In our tests such counts followed large changes of a gradient, but not always those of about 10%. In a few test crystals an s electron was worth about +3.6 mm/s of shift, and a p electron −0.4.", "The remaining notes are on the crystal's structure and ground state.", "Another structure of this formula, one from the Materials Project in space group R-3m, lies 16 meV per atom below the crystal."]}, "run_times": {"this_property": ["r²SCAN single point with electric field gradients, 2 runs (4 atoms): 11 s (4,608 k-points) and 26 s (11,664 k-points) on 16 vCPUs (AMD EPYC).", "r²SCAN single point (4 atoms, 2,400 k-points): 13 s on 16 vCPUs (AMD EPYC).", "Together these used 13 vCPU-minutes."]}}